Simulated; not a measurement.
{"formula": "Ca3In2As4", "space_group": "Pnnm", "property": "point defect", "of": {"defect": "La on Ca's site", "site": ["Ca", "4g", 0.2779, 0.1954, 0]}, "method": {"name": "HSE06 supercell at one k-point, with the atoms held where r²SCAN+rVV10 left them after a search in PBEsol, and corrected for its size", "program": "VASP 6.6.1, with our DFT code for the band gap and the permittivities, and pydefect 0.10.1 for the correction"}, "notes": ["Charges from +1 to −1 were calculated, in a supercell of 72 atoms whose images lie 10.9 Å apart. There, at one mean-value k-point, away from Γ, VASP relaxed twelve defect structures with PBEsol, and then, with r²SCAN+rVV10, the best at each charge that the defect held. A relaxation stops, often at its first step in the second functional, once it is predicted to gain under 4 meV more in the first or 8 meV in the second, and that gain is counted. One that runs out of steps may have up to 50 meV left. The size correction (after Kumagai and Oba) uses a static permittivity of 16 to 24 by axis. Of two sites it is on the one that is lowest at a charge of +1, by 0.09 eV in PBEsol. Its other charges were started only there, and on another site its levels may differ.", "Where La has a partly filled d or f shell, its levels are less sure, since its structures and spins come from semilocal functionals, and a hybrid too can misplace such a shell.", "Only the nearest neighbours are listed, so longer bonds may be left out.", "A shallow level's depth isn't the hybrid's own, since the model takes its mass and permittivity from the study in r²SCAN."], "caution": "The crystal's structure or ground state is in some doubt; see the notes after the results.", "values": {"host_band_gap_eV": 0.88, "stable_charges": [1, 0], "transition_levels": [{"charges": "+1/0", "above_valence_band_eV": 0.88, "below_conduction_band_eV": 0.0, "kind": "shallow donor"}]}, "structure": {"cell": {"a": 6.606, "b": 16.095, "c": 4.314}, "sites": [["Ca", "2a", 0, 0, 0], ["Ca", "4g", 0.2779, 0.1954, 0], ["In", "4g", 0.14, 0.4117, 0], ["As", "4g", 0.2289, 0.827, 0], ["As", "4g", 0.2576, 0.5708, 0]], "relaxed_in": "r²SCAN+rVV10", "starting_structure": "a calculated one from the Materials Project"}, "ground_state": {"method": "r²SCAN+rVV10", "program": "our DFT code", "energy_above_hull_meV_per_atom": 0, "magnetic_order": "none"}, "notes_on_the_results": {"notes": ["VASP then ran HSE06 on three of the defect's structures and on the perfect cell, with the atoms held. Those are the states that were stable in r²SCAN or might become so, with any other spin that lay lowest in PBEsol but that neither of the two could hold, and the hybrid hasn't tested any other charge. The valence-band top is the perfect cell's highest level, moved by r²SCAN's step from its k-point to the true top, and the gap of 0.9 eV is HSE06's by our DFT code.", "As the Fermi level rises through the gap, the defect's charge goes from +1 to 0. (+1/0) is shallow: no deeper state of its electron was found, and a hydrogen-like model with a calculated band mass of 0.14 free-electron masses binds it by under 0.01 eV. No negative state was found to be stable in the gap.", "Counting from the valence-band top, the study from r²SCAN+rVV10's energies, in the same gap, has (+1/0) shallow, under 0.01 eV from the conduction-band bottom by a hydrogen-like model.", "At a charge of +1, it has 6 As at 2.99 to 3.39 Å and 1 In at 3.61 Å, where Ca had 6 As at 2.95 to 3.37 Å and 1 In at 3.60 Å.", "The remaining notes are on the crystal's structure and ground state.", "Learned potentials relaxed some other structures of this formula and put them higher, and DFT didn't calculate them, so one may still be lower.", "At its size, the gap in r²SCAN+rVV10 is typically 20 to 40% too narrow, by our tests, and can be under half the real one."], "on_the_method": {"known_error": "Twenty donors' levels were 0.13 eV from measured ones on average, but the eight deeper than 0.1 eV were 0.3 off and the worst 1.2."}}, "run_times": {"this_property": ["Our DFT code, r²SCAN single point, 2 runs (18 atoms): 15 s (24 k-points) and 22 s (84 k-points) on 4 vCPUs (AMD EPYC).", "Our DFT code, r²SCAN single point with band energies (18 atoms, 48 k-points, bands at 90 k-points): 24 s on 16 vCPUs (AMD EPYC).", "Our DFT code, r²SCAN single point with band energies (18 atoms, 48 k-points, bands at 4 k-points): 20 s on 4 vCPUs (AMD EPYC).", "Our DFT code, HSE06 single point with band energies (18 atoms, 32 k-points, bands at 1 k-point): 1.9 min on 32 vCPUs (Intel Xeon).", "Our DFT code, r²SCAN single point with band energies (18 atoms, 64 k-points, bands at 4 k-points): 21 s on 4 vCPUs (AMD EPYC).", "Our DFT code, r²SCAN DFPT Γ-point phonons, permittivity and Born charges with their ground state (18 atoms, 84 k-points, further k-points of its own for the field's response): 8.8 min on 16 vCPUs (Intel Xeon).", "pydefect, finite-size charge corrections, 20 runs: 2 to 4 s each on 4 vCPUs, summing to 53 s.", "Its runs, timed or not, include those on the perfect crystal, and the semilocal search for the defect's structures."]}}